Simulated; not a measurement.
{"film": "amorphous In–Ga oxide (In:Ga = 1:2)", "defect": "a doubly ionised oxygen vacancy", "series": "Oxygen vacancies in whole cells of amorphous In–Ga–Zn oxides, from film to film", "method": "Plane-wave PAW DFT in our DFT code, at the one k-point (¼, ¼, ¼) and at the film's own fixed lattice. r²SCAN found the structures, with the middle of a smooth cutoff at 330 eV in the searches and then at 540 eV. HSE06, DD-PBE0 and HISS are single points at those structures, at 510 eV. DD-PBE0 has 1/ε∞ = 0.284 of exact exchange, by the film's calculated ε∞, and HISS is a double range-separated hybrid. An even number of electrons was relaxed without spin, and then tested for a lower magnetic state in r²SCAN, but not in the hybrids. \"HSE06, relaxed\" has each structure converged again in HSE06. The search alone was at the k-point (½, ½, ½). A site is named by the metals about its O in the perfect film. A vacancy's site is the O's place that is left over when all O are matched to those by the least movement. The vacancy was relaxed at every O, and again with each near O halfway into it. Further starts came from a learned potential, which relaxed nine hard shakes at every O, and annealed the 16 lowest sites for 16 ps at up to 900 K. The neutral vacancy was relaxed at every O and about the lowest ionised forms, with metals drawn together, but had no anneal of its own, which may raise the level. A neutral form counts only if it keeps its electrons, though one that gives them to the conduction band may lie lower. A minimum or a hop wasn't kept if its atoms that move over 0.5 Å (16 or more, for a neutral form) form a chain across the cell, and so join their own images. A glass can relax for good when it's disturbed. So at low or limiting minima the defect was undone and the film relaxed, and any gain of over 0.05 eV was added back there, and at each minimum that is nearer to that film than to the first. That test can miss a gain, so a low site may still owe some of its depth to one. It can also find a gain that a form hadn't taken, which puts that form too high. A vacancy's O was put back in its own place and in other holes, 24 of them for the lowest sites. A minimum's chain across the cell was counted from the first film. But once the search had ended, up to two refused minima of charge +2 were tested further, if they lay over 0.05 eV under the lowest and had no chain as counted from a film that had relaxed for good. Each was kept if it stayed that low after more tests for a gain, and also after allowing for its change against plain vacancies in a cell four times as large. A gain that those tests found was also added back at any kept minimum that is nearer to its film than to every earlier one. The table's energies are r²SCAN single points at 540 eV on the search's structures. An O's lowest minimum may also be one that the search for hops came upon, and the low sites were searched hardest. The cell's lowest were relaxed again at 540 eV. A linear fit of ours, of the hybrids' energies to interatomic distances, then picked any further minima of charge +2 that a hybrid might put under the lowest, and up to three of those were converged too. One was passed over if it lay in another relaxed film, or if its own or a neighbour's undoing showed a gain in r²SCAN, or by that fit one of over half its depth in a hybrid. No value is the fit's. A formation energy has the Fermi level at the same method's conduction edge, with the atoms at rest, counts O from ½O₂ and H from ½H₂, and has Kumagai and Oba's correction for a charge's images, as the mean over the cell's converged structures at that charge. The level is the Fermi level at which the lowest forms that were found at the two charges tie, wherever they lie in the cell. It's counted from that edge, so one in the gap is negative. Lengths, charges and harmonic wavenumbers are r²SCAN's. In, Ga and Zn count as bonded to O within 2.65, 2.35 and 2.5 Å, and to H within 2.45, 2.2 and 2.25. A bond to O is broken or made if it passes that by 0.15 Å on both sides.", "film's_making": "The film is modelled by 8 cubic, periodic and stoichiometric cells of 180 atoms, with no surface and no hydrogen of their own. A learned potential cooled each from a melt, at 10 K/ps from 1,900 to 700 K, at no pressure. r²SCAN relaxed the cells to zero pressure, though a cube keeps a shear stress of about 1 GPa, and aged them: it put a vacancy (neutral, and +2) or a proton at each O, or a hydride beside each metal atom, relaxed, undid that and relaxed again, and kept any form that was over 0.04 eV lower with no O–O or metal–metal bond. A wider search can still find lower ones. A sputtered or ALD film isn't made so, and its structure may differ.", "known_errors": "In six cells of different compositions, r²SCAN's search for the ionised vacancy went on with more starts at every O, about 65% more hops and a longer anneal at 1,000 K, which lowered the lowest site in two, by 0.05 and 0.15 eV (2 and 10% of the long-range barrier). None of those cells was of lowered density. A minimum that is nearer to several relaxed films than to the first takes the greatest of their gains, which may be too much. At the search's own sites every method takes r²SCAN's gain, which the lowest has in about a third of the cells. Some of a site's depth in a hybrid may be a gain of the film's that r²SCAN lacks. The remaining tests were of defects at single sites in such films. Forms in five compositions were relaxed again in cells eight times as large, in r²SCAN at the lower cutoff and with no new search. Some bare vacancies then gave their electrons to the band, and fell by 0.4 to 1.5 eV (30% of r²SCAN's gap or more), so the small cell can hold forms that a film wouldn't. They were all three neutral ones whose filled level lay within 0.3 eV of the conduction edge, three of 13 from there to 0.7, and seven of nine at +1 within 0.6, but none of 13 deeper forms. With electrons kept at the defect, 39 levels moved by 0.05 eV (root mean square; 4% of that gap), and 81 formation energies by 0.06, but 20 others, in which more than five atoms move over 0.5 Å, by 0.18 (15%). At the same structures, 16 r²SCAN levels differed in VASP by 0.04 eV, and 40 formation energies by 0.07 (root mean squares; 3 and 5% of the gap). From each method's conduction edge, 29 levels lay on average 0.57 eV higher in r²SCAN than in the RPA with G₀W₀'s edge, and 0.40 higher in HSE06 (19 and 14% of G₀W₀'s gap). DD-PBE0's and HISS's differed from the RPA's by 2 and 5% of it (root mean squares), though their gaps are 17% wider.", "lab_check": "We found no measured thermodynamic level or formation energy of this defect in an amorphous film, so those and their trends with composition are unchecked. In crystalline ZnO, each method makes the vacancy deep, with no stable +1 charge, as is observed. Its filled level's depth there was 32% (1.0 eV) less than its absorption peak's energy in HSE06, which misses our bar of 0.8 eV, and 9 to 11% less in DD-PBE0 and HISS. With no bar set, 53 neutral vacancies' filled levels in amorphous InGaZnO₄ were compared with the mean optical depths of states in two sorts of transistor, which were put down to vacancies only by comparison with DFT. On average HSE06's were 17 and 31% too shallow, DD-PBE0's 36 and 13% too deep, and HISS's within 15%. HSE06's gap of amorphous InGaZnO₄ is 21% under measured ones, and DD-PBE0's and HISS's are 8 to 9% over.", "cell": {"name": "cell 7", "atoms": "In24 Ga48 O108", "side_Å": 13.11, "film's_density_g/cm³": 5.82, "defects_per_cm³": "4e+20"}, "table_in_r²SCAN": {"columns": "the O that was taken out and its metals; after a plain relaxation, the O whose place is vacant, the furthest move of an atom in Å and the energy; and the energy of the lowest minimum that was found with the first O's place vacant. Energies are in eV, over the table's lowest.", "rows": ["72 In3Ga 72 0.8 1.75 1.55", "73 InGa2 73 1.6 1.74 1.24", "74 InGa2 74 0.9 3.19 3.19", "75 InGa2 75 1.2 2.01 1.72", "76 InGa2 76 0.6 3.37 2.84", "77 InGa2 77 1.2 1.51 1.51", "78 InGa2 78 1.2 1.71 1.68", "79 In3 79 1.5 1.93 1.75", "80 InGa2 80 0.6 2.12 2.12", "81 InGa2 81 0.9 1.48 1.29", "82 In3Ga 82 0.9 1.67 1.02", "83 In2Ga 83 0.8 0.51 0.00", "84 Ga2 84 1.2 2.09 1.88", "85 In2Ga 85 1.2 1.47 1.30", "86 Ga3 105 2.3 1.62 2.74", "87 InGa3 87 1.0 2.80 2.65", "88 InGa2 88 1.3 2.48 2.48", "89 Ga3 89 0.8 2.55 2.55", "90 Ga3 90 0.9 2.67 2.67", "91 InGa2 91 1.3 3.02 1.95", "92 InGa2 92 0.8 3.64 3.64", "93 InGa2 93 1.3 2.57 2.57", "94 Ga3 94 0.8 2.35 1.88", "95 In2Ga 95 1.0 1.14 0.77", "96 InGa2 96 0.8 2.22 1.64", "97 In2Ga 97 0.6 1.90 1.29", "98 In2Ga 98 1.0 1.94 1.90", "99 In2Ga2 128 2.5 1.41 1.51", "100 In3Ga 100 0.5 3.42 3.15", "101 InGa2 101 1.5 1.50 1.48", "102 In2Ga 102 1.2 1.14 0.36", "103 Ga4 103 1.2 2.81 2.81", "104 In2Ga 104 0.8 2.14 1.38", "105 Ga3 105 0.9 1.62 1.41", "106 InGa2 106 0.9 1.60 1.57", "107 InGa2 107 1.0 2.42 2.40", "108 In3Ga 108 1.1 1.85 1.85", "109 In3 77 1.8 1.59 1.94", "110 Ga3 110 1.1 2.85 2.85", "111 In2Ga2 111 0.7 1.45 1.18", "112 In2Ga 121 1.8 1.71 1.77", "113 InGa2 113 1.3 1.95 1.32", "114 Ga2 114 1.5 1.99 1.78", "115 Ga3 115 1.1 1.68 1.47", "116 In2Ga 116 1.0 1.70 1.70", "117 In2Ga 117 0.9 2.15 2.15", "118 InGa2 118 1.3 1.95 1.95", "119 Ga3 119 1.3 1.33 0.65", "120 InGa2 171 1.6 1.74 2.00", "121 In2Ga 121 0.8 2.67 1.71", "122 Ga3 122 1.0 0.80 0.80", "123 In3Ga 141 1.5 1.07 1.11", "124 In2Ga2 102 1.6 1.14 1.53", "125 In3Ga 125 0.6 2.43 2.29", "126 Ga3 126 0.8 2.65 2.65", "127 InGa2 141 2.6 0.98 none", "128 In2Ga2 128 0.5 1.41 1.18", "129 Ga3 124 1.8 1.57 3.49", "130 In2Ga 130 1.2 1.39 1.39", "131 InGa2 131 0.7 3.07 2.19", "132 InGa2 132 0.9 2.08 1.90", "133 In2Ga 133 0.5 3.14 3.14", "134 In2Ga 134 0.6 1.63 1.63", "135 InGa2 135 0.8 2.48 2.44", "136 In2Ga2 136 1.0 1.95 1.95", "137 InGa2 137 0.9 4.12 4.12", "138 In2Ga 138 0.7 0.90 0.66", "139 In2Ga 139 0.5 2.09 2.09", "140 Ga3 140 1.1 1.47 1.16", "141 In3Ga 141 1.1 1.01 0.56", "142 Ga3 142 0.8 3.03 2.34", "144 In2Ga2 144 1.1 2.63 2.63", "145 InGa2 148 2.0 0.77 none", "146 InGa2 146 1.2 2.19 1.95", "147 In2Ga 147 0.8 2.87 2.74", "148 InGa2 148 0.8 0.77 0.77", "149 InGa3 149 0.9 1.34 0.94", "150 InGa2 83 2.5 0.51 2.69", "151 InGa2 149 1.5 1.77 1.00", "152 InGa2 152 0.8 1.11 0.64", "153 InGa3 153 0.8 1.69 1.33", "154 InGa3 154 0.7 2.62 2.62", "155 InGa2 155 0.9 2.15 2.15", "156 Ga3 156 1.2 2.16 2.16", "157 Ga3 157 0.8 2.80 2.61", "158 InGa2 158 0.9 2.25 2.25", "159 InGa2 159 0.7 2.38 2.31", "160 InGa2 160 0.7 2.93 2.93", "161 InGa3 161 1.1 3.44 3.44", "162 InGa2 162 1.4 1.42 1.42", "163 InGa2 163 1.1 2.12 2.12", "164 Ga3 164 0.8 2.27 1.29", "165 InGa2 165 1.1 1.98 1.57", "166 In2Ga2 166 1.1 2.64 2.64", "167 InGa2 131 2.9 3.07 4.15", "168 InGa3 168 1.1 0.71 0.71", "169 InGa2 169 1.2 2.97 2.93", "170 InGa2 170 0.8 1.32 0.74", "171 In2Ga2 171 0.8 1.70 1.29", "172 InGa2 172 1.4 1.85 1.83", "173 InGa2 173 1.5 3.08 3.08", "174 InGa2 83 1.7 1.50 1.89", "175 InGa2 168 2.5 1.25 2.55", "176 In2Ga2 176 1.7 1.88 1.73", "177 In2Ga 177 0.9 1.97 1.66", "178 InGa2 178 0.5 1.53 1.28", "179 In2Ga2 179 0.5 1.91 1.91"], "after_a_plain_relaxation": {"mean_eV": 2.0, "standard_deviation_eV": 0.73, "mean_by_metals_eV": {"In2Ga": "1.80 at 18 sites", "In2Ga2": "1.81 at 10 sites", "In3Ga": "1.89 at 7 sites", "InGa2": "2.09 at 45 sites", "Ga3": "2.09 at 16 sites", "InGa3": "2.10 at 6 sites"}}}, "O_whose_plain_relaxation_failed_or_spanned_the_cell": {"Ga3": 1}, "cell's_gap_eV": {"r²SCAN": 1.77, "HSE06": 2.87, "DD-PBE0": 3.91, "HISS": 3.87, "HSE06, relaxed": 2.91}, "lowest_at_charge_+2": [{"site": "O 83 (In2Ga)", "its_metals_in_the_perfect_film_(and_how_many_O_each_has)": "Ga at 1.80 Å (4 O), In at 2.13 Å (5 O), In at 2.20 Å (6 O)", "film's_change": {"furthest_move": "In by 1.82 Å", "move_over_0.5_Å": "4 In, 13 O and 5 Ga", "bonds_broken": "5 In–O and 6 Ga–O", "bonds_made": "6 In–O and 4 Ga–O"}, "atoms_within_3.5_Å_xyz": "O 1.51 -0.36 -0.26; In 0.15 -1.99 -0.83; In 1.65 1.06 1.43; O 0.39 -0.16 2.47; Ga -2.59 0.17 0.02; O -2.11 -1.64 -0.17; O -2.09 0.95 1.58; O -2.18 1.10 -1.53; O -0.43 -1.10 -2.63; O -0.03 -2.70 1.20; O 1.77 2.47 -0.10; In 2.69 0.94 -1.40; Ga 0.99 -1.87 2.45; Ga -1.86 -2.59 1.43", "formation_energy_eV": {"r²SCAN": 1.98, "HSE06": 2.0, "DD-PBE0": 2.8, "HISS": 2.52, "HSE06, relaxed": 2.06}}, {"site": "O 83 (In2Ga)", "its_metals_in_the_perfect_film_(and_how_many_O_each_has)": "Ga at 1.80 Å (4 O), In at 2.13 Å (5 O), In at 2.20 Å (6 O)", "film's_change": {"furthest_move": "In by 1.72 Å", "move_over_0.5_Å": "1 In, 3 Ga and 7 O", "bonds_broken": "3 In–O and 5 Ga–O", "bonds_made": "5 In–O and 3 Ga–O"}, "atoms_within_3.5_Å_xyz": "O 1.50 -0.32 -0.25; In 0.18 -1.96 -0.82; In 1.56 1.05 1.48; O 0.22 -0.12 2.51; Ga -2.59 0.15 0.06; O -2.13 -1.66 -0.20; O -2.18 1.04 -1.54; O -0.43 -1.11 -2.62; O -2.26 0.88 1.69; O -0.03 -2.72 1.17; O 1.72 2.49 -0.03; In 2.74 1.01 -1.32; Ga 0.86 -1.83 2.49", "formation_energy_eV": {"r²SCAN": 2.04, "HSE06": 2.11, "DD-PBE0": 2.96, "HISS": 2.81, "HSE06, relaxed": 2.16}}, {"site": "O 83 (In2Ga)", "its_metals_in_the_perfect_film_(and_how_many_O_each_has)": "Ga at 1.80 Å (4 O), In at 2.13 Å (5 O), In at 2.20 Å (6 O)", "film's_change": {"furthest_move": "In by 1.74 Å", "move_over_0.5_Å": "1 In, 3 Ga and 9 O", "bonds_broken": "3 In–O and 6 Ga–O", "bonds_made": "6 In–O and 3 Ga–O"}, "atoms_within_3.5_Å_xyz": "O 1.51 -0.30 -0.26; In 0.22 -1.94 -0.83; In 1.58 1.06 1.46; O 0.22 -0.10 2.49; Ga -2.53 0.14 0.07; O -2.01 -1.65 -0.16; O -2.14 1.04 -1.53; O -0.43 -1.13 -2.63; O -2.26 0.88 1.71; O 0.07 -2.79 1.20; O 1.72 2.51 -0.03; Ga 0.89 -1.78 2.50; In 2.77 1.05 -1.33", "formation_energy_eV": {"r²SCAN": 2.08, "HSE06": 2.19, "DD-PBE0": 3.05, "HISS": 2.95, "HSE06, relaxed": 2.16}, "notes": ["Converging it again in HSE06 moved an atom by 0.5 Å, to the same structure as another site, so the two count once in relaxed HSE06."]}], "lowest_at_charge_0,_from_228_starts": [{"site": "O 138 (In2Ga)", "trapped_electrons": {"of_the_highest_filled_level": "Ga with 3 O has 23% (and gains 0.66 e), In with 5 O has 18% (and gains 0.53 e)", "closest_of_those_metals": "Ga–In at 2.66 Å, against 3.51 in the perfect film"}, "film's_change": {"furthest_move": "Ga by 0.55 Å", "move_over_0.5_Å": "1 Ga and 1 O", "bonds_broken": "1 Ga–O"}, "atoms_within_3.5_Å_xyz": "Ga 1.32 -0.02 0.38; In -0.34 0.56 -1.61; O 0.40 -1.24 1.65; O -2.34 -0.35 -0.48; In -1.74 -1.77 1.04; O 2.05 1.33 1.44; O 0.04 -1.38 -2.51; O -1.02 2.65 -1.19; O 3.08 -0.60 -0.06; O -2.02 -0.17 2.45; In -3.23 1.05 0.80", "formation_energy_eV": {"r²SCAN": 2.57, "HSE06": 2.4, "DD-PBE0": 2.47, "HISS": 2.8, "HSE06, relaxed": 2.39}}, {"site": "O 109 (In3)", "trapped_electrons": {"of_the_highest_filled_level": "In with 3 O has 22% (and gains 0.69 e), In with 4 O has 14% (and gains 0.44 e)", "closest_of_those_metals": "In–In at 2.99 Å, against 3.67 in the perfect film"}, "film's_change": {"furthest_move": "O by 0.82 Å", "move_over_0.5_Å": "2 O and 1 In", "bonds_broken": "1 In–O", "bonds_made": "1 In–O and 1 Ga–O"}, "atoms_within_3.5_Å_xyz": "In 0.57 -1.00 -1.04; In 0.74 1.48 0.61; O -2.24 0.26 0.59; In -1.60 -1.63 1.12; O 0.34 -2.19 1.70; O -0.93 -2.59 -0.72; O 2.34 0.34 1.63; O 0.13 1.82 -2.45; O -0.43 1.79 2.48; O -0.58 -1.05 -2.90; Ga 1.69 -1.24 2.39; O -0.53 3.15 -0.18; Ga -3.28 0.33 -0.91; O -2.32 1.20 -2.21; Ga -2.25 1.19 2.32", "formation_energy_eV": {"r²SCAN": 2.77, "HSE06": 2.56, "DD-PBE0": 2.64, "HISS": 3.05, "HSE06, relaxed": 2.56}}], "level_(+2/0)_from_the_conduction_edge_eV": {"r²SCAN": 0.29, "HSE06": 0.2, "DD-PBE0": -0.17, "HISS": 0.14, "HSE06, relaxed": 0.17}, "methods_agree_on_its_sign": false, "notes": ["The defect was undone at 67 minima of charge +2, and gains of up to 0.22 eV were added back at 10 of all 596."], "run_times": ["rough r²SCAN relaxations of a search, in our DFT code, 135 runs (179 to 180 atoms): 8 to 74 s each on one H200.", "relaxations with a learned potential, and not DFT, 2 runs (179 atoms): 115 to 140 s each on one shared H100.", "anneals by molecular dynamics, and relaxations with a learned potential, and not DFT, 2 runs (179 atoms): 419 to 420 s each on one shared H100.", "r²SCAN single points at the search's sites, with the search for lower states, in our DFT code, 8 runs (179 atoms): 18 to 86 s each on one H200.", "r²SCAN relaxation and single point, in our DFT code, 10 runs (179 to 180 atoms): 11 to 14 s each on one H200.", "single points in HSE06, DD-PBE0, HISS, with the search for lower states, in our DFT code, 19 runs (179 to 180 atoms): 36 to 54 s each on one H200.", "HSE06 relaxation and single point, in our DFT code, 10 runs (179 to 180 atoms): 19 to 24 s each on one H200.", "single points in r²SCAN, HSE06, DD-PBE0, HISS, with the search for lower states, in our DFT code (180 atoms): 136 s on one H200.", "single points in HSE06, with the search for lower states, in our DFT code (180 atoms): 41 s on one H200.", "the whole cell's rough r²SCAN force constants, by finite differences, in our DFT code, 16 runs (179 atoms): 118 to 170 s each on one H200.", "r²SCAN saddle search and single point, in our DFT code, 9 runs (179 atoms): 12 to 17 s each on one H200.", "HSE06 saddle search and single point, in our DFT code, 9 runs (179 atoms): 27 to 55 s each on one H200.", "the molecule O₂ in each method, in our DFT code (2 atoms): 44 s on one H200.", "r²SCAN saddle search and single point, in our DFT code (179 atoms): 210 s on 8 vCPUs (AMD EPYC).", "single points in HSE06, DD-PBE0, HISS, with the search for lower states, in our DFT code (179 atoms): 49 s on one H100.", "HSE06 saddle search and single point, in our DFT code (179 atoms): 28 s on one H100.", "the whole cell's rough r²SCAN force constants, by finite differences, in our DFT code (179 atoms): 160 s on one H100."]}